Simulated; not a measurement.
{"fragment": "Ru(CH3NC(CH3)NCH2)(Me-amd)", "formula": "RuC8H17N4", "abbreviations": {"Me-amd": "N,N'-dimethylacetamidinate, C4H9N2"}, "face": "Ru(0001)", "about": "Part of a network of reactions for the thermal atomic layer deposition of Ru on itself. The slab was cut from the crystal at rev-vdW-DF2's lattice (a = 2.711, c = 4.276 Å), and is 6.4 Å thick, with its lowest 50% of atoms held. In rev-vdW-DF2's tests of this slab with Cl, CO and an adatom, a finer k-mesh than the energies' moved an energy of adsorption by up to 0.01 eV (0.5%), a wider cell (where the site was the same) by 0.01 eV (0.6%), and more held layers by 0.07 eV (3.3%), where the percentages are of those energies' mean size.", "method": "Plane-wave PAW DFT. rev-vdW-DF2 made the structures and vibrations, from starts that learned potentials proposed, and r²SCAN+rVV10, optB88-vdW and RPBE are single points on those structures. optB88-vdW is close kin to rev-vdW-DF2, so their agreement shows little, and RPBE has no dispersion, so it binds large fragments too weakly. A star marks what is adsorbed. Each fragment is alone in its cell on a clean face, where a film that grows is crowded and rough. Energies are electronic, with no zero-point energy unless they say so. The slab is Ru100, with its lowest 50 atoms held, in a cell of 1.59 nm² by 25 Å, with a dipole correction. Its k-mesh is 2×2 shifted for structures and 3×3 shifted for energies, which are extrapolated from a Gaussian smearing of 0.2 eV. Each energy had a search for lower electronic states. rev-vdW-DF2's also tested for a magnet, and the other methods have spin only where it found one. Free molecules and solids were relaxed in rev-vdW-DF2 too, in cells and meshes of their own, and each method has one cutoff for them and the slab. Atoms count as bonded within 1.22 times the sum of their covalent radii plus 0.1 Å, and hollows of different stacking aren't told apart. Wavenumbers are with the slab held still, so by the reduced mass the stretch of a bond to one of its atoms is too low, by up to about half where that atom is much the lighter.", "search": "The learned potential PET-MAD relaxed 64 starts, which were made by docking it at random sites. It then tried 32 changes to the lowest. Another learned potential relaxed 96 more starts. DFT relaxed 4 of the proposed structures.", "known_errors": ["Against 9 binding energies of H, O and small molecules on Ru, Rh and Ir, derived from measurements, the mean absolute error was 0.33 eV (29% of the mean size) in rev-vdW-DF2, 0.49 (43%) in r²SCAN+rVV10, 0.33 (29%) in optB88-vdW and 0.29 (25%) in RPBE. In rev-vdW-DF2, all of them were too strong. RPBE's error is mostly that of NH₃ and two alkanes, which it binds too weakly or not at all. In rev-vdW-DF2, 7 differences between them of over 0.2 eV (0.61 on average) were 25% off, and 100% had the right sign. So rev-vdW-DF2 missed our pass mark (0.2 eV and 25%, with differences under 50% off and 85% right in sign). Trends between faces are barely tested. No measured case had a halogen, a precursor or a large ligand, or was on Mo or a compound.", "In all 26 whole reactions that were checked against tabulated enthalpies (of metal halides, carbonyls and RuO₄), all four methods put the way from the gaseous precursor to the film too far uphill, by a mean 1.6 to 1.9 eV a molecule (47% to 57% of the mean size). Their spread doesn't show this error, and how it's shared among the steps is unknown.", "A random 75 early fragments were searched again, about three times as hard and from another seed. In rev-vdW-DF2 that found a state over 0.1 eV lower (3% of a mean formation energy) in 6 of them, by at most 0.8 eV. The larger ones among them had had about 50 to 65 starts on PET-MAD, where later ones have 112."], "first_starts_that_became_something_else_on_PET-MAD": {"Ru(cyclo[C(CH3)(NCH3)CH2N])(Me-amd)*": 1}, "formation_energy_eV": {"reaction": "Ru(solid) + 8 CH4(g) + 4 NH3(g) → Ru(CH3NC(CH3)NCH2)(Me-amd)* + 13.5 H2(g)", "rev-vdW-DF2": 6.67, "r²SCAN+rVV10": 7.54, "optB88-vdW": 6.58, "RPBE": 11.91, "range": "5.33 eV, 65% of their mean size (0.96 eV without RPBE)", "signs": "agree"}, "in_rev-vdW-DF2": {"bonded": "Ru to 3 Ru; C to 1 Ru (×3); N to 1 Ru (×4)", "bonds_to_the_slab_Å": {"Ru1–Ru(s)": [2.5, 2.54, 2.94], "C2–Ru(s)": [2.17], "N5–Ru(s)": [2.14], "C6–Ru(s)": [2.22], "N11–Ru(s)": [2.14], "N20–Ru(s)": [2.11], "C21–Ru(s)": [2.21], "N26–Ru(s)": [2.09]}, "own_bonds_Å": {"Ru1–N5": 2.07, "C2–N5": 1.43, "N5–C6": 1.45, "C6–C7": 1.51, "Ru1–N11": 2.14, "C6–N11": 1.47, "N11–C12": 1.47, "Ru1–N20": 2.02, "C16–N20": 1.46, "N20–C21": 1.47, "C21–C22": 1.51, "Ru1–N26": 2.1, "C21–N26": 1.48, "N26–C27": 1.46}, "bader_charge_e": -0.87, "bader_charges_e": {"Ru1": 0.75, "C2": 0.17, "N5": -1.01, "C6": 0.46, "C7": 0.02, "N11": -0.97, "C12": 0.32, "C16": 0.32, "N20": -0.97, "C21": 0.43, "C22": 0.02, "N26": -0.96, "C27": 0.32}, "work_function_eV": {"clean": 5.29, "with_it": 4.01}, "d_band_centre_of_the_bonded_atoms_when_clean_eV": -1.46, "largest_move_of_a_slab_atom_Å": 0.18, "wavenumbers_cm-1": "70 87 102 108 146 150 166 175 183 217 233 248 252 265 273 280 288 314 320 327 328 343 346 350 393 400 446 456 505 517 548 559 565 604 618 714 719 809 832 945 999 1001 1015 1028 1065 1073 1074 1077 1080 1113 1122 1125 1130 1140 1155 1190 1208 1340 1342 1375 1381 1384 1393 1396 1406 1407 1414 1421 1423 1428 1431 1439 1444 2830 2881 2885 2888 2896 2903 2930 2947 2949 2991 3000 3001 3006 3016 3025 3032 3034", "poses_and_their_eV_above_it_on_the_structures_mesh": [["Ru to 3 Ru; C to 1 Ru (×3); N to 1 Ru (×4)", 0.0], ["Ru to 3 Ru; C to 1 Ru (×2); N to 1 Ru (×3)", 0.28], ["Ru to 3 Ru; C to 1 Ru (×2); N to 1 Ru (×4)", 0.37], ["Ru to 3 Ru; C to 1 Ru (×2); N to 1 Ru (×3)", 0.39]], "structure_Å": "Ru1 0.00 0.00 2.04; C2 1.50 -2.93 2.06; H3 2.29 -3.30 2.73; H4 0.52 -3.35 2.34; N5 1.42 -1.50 1.97; C6 2.62 -0.70 2.08; C7 3.60 -1.07 3.17; H8 3.11 -1.06 4.17; H9 4.45 -0.38 3.19; H10 4.01 -2.07 3.00; N11 2.04 0.65 2.11; C12 2.55 1.59 3.12; H13 2.05 2.56 2.99; H14 3.63 1.76 2.99; H15 2.36 1.22 4.14; C16 -1.09 2.81 2.89; H17 -1.83 3.58 2.59; H18 -0.09 3.24 2.72; H19 -1.22 2.60 3.96; N20 -1.23 1.60 2.09; C21 -2.53 0.90 2.12; C22 -3.51 1.29 3.20; H23 -3.08 1.15 4.21; H24 -3.80 2.34 3.09; H25 -4.42 0.69 3.11; N26 -2.04 -0.51 2.13; C27 -2.63 -1.44 3.09; H28 -3.71 -1.56 2.91; H29 -2.15 -2.42 2.95; H30 -2.47 -1.10 4.13; Ru(s) -1.97 -1.02 0.11; Ru(s) 0.81 -1.11 -0.05; Ru(s) -0.64 1.48 0.07; Ru(s) 2.09 -3.40 0.02; Ru(s) 3.47 -1.01 0.05; Ru(s) 2.12 1.31 0.07; Ru(s) -3.31 1.31 0.09"}, "run_times": ["a search for a fragment's poses with the learned potential PET-MAD (130 atoms): 530 s on 16 vCPUs (AMD EPYC).", "relaxations with a learned potential, and not DFT (130 atoms): 23 s on one shared H100.", "rev-vdW-DF2 relaxation of a slab, 5 runs (100 to 130 atoms): 82 to 983 s each on 16 vCPUs (AMD EPYC).", "rev-vdW-DF2 single point on a slab, with a search for lower electronic states, 3 runs (100 to 130 atoms): 47 to 1,150 s each on 16 vCPUs (AMD EPYC).", "r²SCAN+rVV10 single point on a slab, with a search for lower electronic states, 2 runs (100 to 130 atoms): 266 to 544 s each on 16 vCPUs (AMD EPYC).", "optB88-vdW single point on a slab, with a search for lower electronic states, 2 runs (100 to 130 atoms): 78 to 121 s each on 16 vCPUs (AMD EPYC).", "RPBE single point on a slab, with a search for lower electronic states, 2 runs (100 to 130 atoms): 54 to 84 s each on 16 vCPUs (AMD EPYC).", "rev-vdW-DF2 force constants of an adsorbate by finite differences in the DFT code, 5 runs (130 atoms): 1,059 to 1,518 s each on 16 vCPUs (AMD EPYC)."]}